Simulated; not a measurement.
{"material": "amorphous Hf₀.₈Zr₀.₂O₁.₂₂N₀.₅₂ on GaN", "family": "amorphous insulators on GaN and silicon carbide", "design": {"channel": "GaN", "host": "Hf", "guest": "Zr", "share": 0.2, "nitrogen": 0.3}, "what": "one cell of amorphous Hf₀.₈Zr₀.₂O₁.₂₂N₀.₅₂", "formula": "Hf28Zr7N18O43", "method": "Quenched from the melt with the learned potential PET-MAD, which also gave the vibrations, and relaxed with its cell in r²SCAN (our DFT code). The gap with vibrations is from one snapshot, so its difference from the gap at rest is noisy. A gap is at Γ. It passes over one filled level for every 20 anions, and up to as many empty ones that are spread over fewer than ten atoms. The optical permittivity is from r²SCAN in VASP.", "check_against_measurements": {"summary": "Barriers for holes were compared with 18 photoemission values from three groups, mostly of simple oxides on GaN. A change of insulator within one group's values was 0.63 eV off, against 1.03 eV for predicting no change, but among the metal oxides alone it was hardly better than predicting no change. Barriers for electrons failed the same check (1.6 eV off, no better than no change), and oxynitrides, the interface's own dipole and the other properties are unchecked.", "properties": {"barrier for holes": {"bar": "missed, with an error in a change of 0.63 eV, where 0.5 was allowed and predicting no change gives 1.03", "least_change_taken_as_resolved": "0.65 eV"}}, "failed": {"barrier for electrons": "an error in a change of 1.63 eV, against a bar of 0.50 and 1.60 for predicting no change"}}, "known_limit": "Against 12 measured cases on GaN and SiC, ten of this method's conduction edges were within about 0.8 eV, as often high as low. MgO's was about 3 eV too low, and that of an oxide of Al and Ti 1.5 eV too high. So a change in the barrier for electrons between insulators was no better than predicting none.", "caveats": ["By our own rule, a cell is partly crystallised if its cations' strongest Bragg peak is over half a perfect crystal's. Glassy ones have 0.15 to 0.4 of it, and some lie between.", "The hybrid's gaps of these glasses can miss those of real films by about 2 eV either way. Silica's is 9.9 eV against a measured 8.9 (Afanas'ev and Stesmans, 2000), and MgO's barriers on GaN are 2.3 eV for holes and 0.1 for electrons, against a measured 1.2 and 2.8 (Supardan and colleagues, 2019)."], "quench_ps": 14.1, "partly_crystallised": false, "density_g_cm3": 8.834, "optical_permittivity_zz": 5.151, "gap_ev": {"r2scan": 3.412, "hse06": 4.248, "dielectric_dependent_pbe0": 4.544, "dielectric_dependent_pbe0_with_vibrations": 4.396}, "cations": {"Hf": {"anions_around": 6.286, "median_bond_angstrom": 2.128}, "Zr": {"anions_around": 6.714, "median_bond_angstrom": 2.173}}, "largest_force_left_ev_angstrom": 0.038, "structure_from_learned_potential": {"lattice_angstrom": [[10.692, 0.0, 0.0], [0.0, 10.692, 0.0], [0.0, 0.0, 10.692]], "sites_fractional": [["Hf", 0.5869, 0.4191, 0.6415], ["O", 0.1966, 0.8194, 0.9115], ["Hf", 0.8468, 0.1224, 0.8661], ["O", 0.5794, 0.5265, 0.4771], ["O", 0.9495, 0.8163, 0.1757], ["O", 0.7416, 0.7202, 0.1206], ["Hf", 0.5433, 0.1258, 0.7681], ["Hf", 0.5369, 0.7046, 0.506], ["Hf", 0.077, 0.909, 0.0745], ["Hf", 0.7223, 0.2139, 0.4383], ["Hf", 0.449, 0.396, 0.1993], ["Hf", 0.0379, 0.8718, 0.7798], ["Hf", 0.0111, 0.4099, 0.8202], ["O", 0.5851, 0.0885, 0.3482], ["O", 0.142, 0.0424, 0.7808], ["O", 0.4168, 0.7722, 0.6484], ["Zr", 0.5637, 0.6599, 0.0372], ["O", 0.7226, 0.508, 0.7162], ["Hf", 0.4345, 0.1543, 0.4621], ["O", 0.8374, 0.6333, 0.3479], ["O", 0.786, 0.3825, 0.4556], ["N", 0.9439, 0.7829, 0.9314], ["O", 0.0878, 0.214, 0.4638], ["O", 0.6222, 0.9858, 0.6654], ["Zr", 0.7448, 0.3901, 0.964], ["N", 0.1715, 0.761, 0.667], ["Hf", 0.7926, 0.8057, 0.2952], ["O", 0.0988, 0.3296, 0.2315], ["O", 0.095, 0.6036, 0.1286], ["Hf", 0.2887, 0.6796, 0.8018], ["O", 0.8793, 0.5323, 0.9219], ["N", 0.6811, 0.0433, 0.9114], ["O", 0.8364, 0.0961, 0.5251], ["N", 0.9162, 0.7768, 0.6479], ["O", 0.4414, 0.9839, 0.8513], ["Hf", 0.0516, 0.655, 0.5616], ["O", 0.1896, 0.5181, 0.8442], ["O", 0.5595, 0.2993, 0.0543], ["N", 0.3622, 0.2595, 0.3161], ["O", 0.3833, 0.5128, 0.0388], ["Hf", 0.7795, 0.8878, 0.0032], ["O", 0.8521, 0.3058, 0.8203], ["O", 0.8954, 0.8985, 0.4177], ["N", 0.0623, 0.3122, 0.9882], ["Hf", 0.7247, 0.4867, 0.3121], ["N", 0.4264, 0.4868, 0.7321], ["N", 0.1757, 0.5021, 0.5249], ["Hf", 0.2027, 0.1919, 0.9055], ["O", 0.6057, 0.3001, 0.8183], ["O", 0.5686, 0.5465, 0.212], ["Zr", 0.5021, 0.9091, 0.2913], ["N", 0.2866, 0.4968, 0.2639], ["O", 0.7934, 0.2244, 0.0528], ["N", 0.4342, 0.7391, 0.9062], ["O", 0.3471, 0.038, 0.5934], ["N", 0.3882, 0.7635, 0.3913], ["N", 0.5756, 0.2302, 0.5746], ["Hf", 0.9918, 0.0637, 0.3947], ["N", 0.3114, 0.2841, 0.0567], ["O", 0.7066, 0.9563, 0.1736], ["O", 0.6031, 0.5057, 0.9405], ["N", 0.1274, 0.2854, 0.7363], ["Hf", 0.3652, 0.8925, 0.0054], ["N", 0.6842, 0.7599, 0.8949], ["Hf", 0.1783, 0.1355, 0.6176], ["Hf", 0.9184, 0.6375, 0.0791], ["Zr", 0.8142, 0.6597, 0.7687], ["N", 0.0889, 0.0608, 0.2223], ["Hf", 0.2048, 0.3656, 0.3891], ["Zr", 0.9739, 0.2007, 0.1355], ["N", 0.9517, 0.0384, 0.9985], ["Hf", 0.5543, 0.8388, 0.7809], ["O", 0.63, 0.308, 0.2763], ["Hf", 0.2717, 0.8617, 0.5239], ["Hf", 0.4469, 0.3808, 0.9119], ["O", 0.8166, 0.4696, 0.1406], ["O", 0.8542, 0.1636, 0.2876], ["Hf", 0.2464, 0.6871, 0.2776], ["N", 0.6405, 0.8332, 0.41], ["O", 0.8886, 0.9945, 0.7369], ["O", 0.2419, 0.8311, 0.1546], ["O", 0.3697, 0.2278, 0.8111], ["O", 0.6692, 0.7504, 0.6456], ["O", 0.4833, 0.8047, 0.1358], ["Zr", 0.6379, 0.1443, 0.1505], ["O", 0.1362, 0.7499, 0.411], ["O", 0.458, 0.0458, 0.131], ["O", 0.3456, 0.0085, 0.3541], ["Hf", 0.1877, 0.4364, 0.0913], ["Hf", 0.2577, 0.4162, 0.6707], ["Hf", 0.7892, 0.9123, 0.584], ["O", 0.9718, 0.5428, 0.6925], ["O", 0.1154, 0.9804, 0.5238], ["O", 0.3065, 0.2771, 0.5511], ["O", 0.2306, 0.0385, 0.0186], ["Zr", 0.2836, 0.1253, 0.195]]}, "structure_after_r2scan": {"lattice_angstrom": [[10.704, -0.222, 0.196], [-0.222, 10.715, 0.004], [0.196, 0.004, 10.786]], "sites_fractional": [["Hf", 0.6037, 0.4096, 0.6319], ["O", 0.1996, 0.8235, 0.9092], ["Hf", 0.854, 0.1197, 0.8742], ["O", 0.5821, 0.5349, 0.4778], ["O", 0.9357, 0.8228, 0.1568], ["O", 0.7325, 0.7014, 0.1232], ["Hf", 0.5036, 0.1236, 0.7259], ["Hf", 0.5336, 0.7064, 0.5227], ["Hf", 0.0755, 0.9131, 0.0504], ["Hf", 0.718, 0.207, 0.4243], ["Hf", 0.447, 0.3812, 0.193], ["Hf", 0.0361, 0.8862, 0.7564], ["Hf", 0.0136, 0.42, 0.8279], ["O", 0.5822, 0.0842, 0.3406], ["O", 0.1516, 0.0446, 0.7725], ["O", 0.4187, 0.7846, 0.6609], ["Zr", 0.5522, 0.6437, 0.0369], ["O", 0.735, 0.504, 0.7114], ["Hf", 0.4313, 0.1612, 0.4415], ["O", 0.8467, 0.6271, 0.3154], ["O", 0.7661, 0.3824, 0.4656], ["N", 0.9485, 0.8182, 0.9156], ["O", 0.0804, 0.2225, 0.472], ["O", 0.6297, 0.9905, 0.6797], ["Zr", 0.7488, 0.3866, 0.983], ["N", 0.1731, 0.7712, 0.6614], ["Hf", 0.7934, 0.8065, 0.2969], ["O", 0.0873, 0.353, 0.24], ["O", 0.0974, 0.6073, 0.1279], ["Hf", 0.285, 0.6979, 0.7998], ["O", 0.8776, 0.5409, 0.9421], ["N", 0.7005, 0.0184, 0.9487], ["O", 0.825, 0.093, 0.5158], ["N", 0.9149, 0.7806, 0.6375], ["O", 0.4509, 0.9857, 0.8594], ["Hf", 0.0609, 0.6579, 0.5622], ["O", 0.1977, 0.5285, 0.8301], ["O", 0.5635, 0.2833, 0.0511], ["N", 0.3432, 0.2556, 0.3085], ["O", 0.3906, 0.5015, 0.0301], ["Hf", 0.7834, 0.8566, 0.0101], ["O", 0.8522, 0.3067, 0.837], ["O", 0.9, 0.899, 0.4117], ["N", 0.0644, 0.3401, 0.9941], ["Hf", 0.7028, 0.484, 0.3236], ["N", 0.4438, 0.4735, 0.7245], ["N", 0.1803, 0.5063, 0.531], ["Hf", 0.1808, 0.191, 0.9132], ["O", 0.5943, 0.2768, 0.7997], ["O", 0.5637, 0.5379, 0.2085], ["Zr", 0.5095, 0.9011, 0.2962], ["N", 0.294, 0.5034, 0.2623], ["O", 0.7989, 0.2162, 0.0583], ["N", 0.4325, 0.7374, 0.9124], ["O", 0.3569, 0.0522, 0.5956], ["N", 0.3959, 0.7666, 0.4053], ["N", 0.5672, 0.2244, 0.5601], ["Hf", 0.9926, 0.0714, 0.3961], ["N", 0.303, 0.2776, 0.0596], ["O", 0.6973, 0.9332, 0.1853], ["O", 0.6101, 0.4924, 0.9399], ["N", 0.1213, 0.2912, 0.7418], ["Hf", 0.3629, 0.8868, 0.0117], ["N", 0.6825, 0.7463, 0.899], ["Hf", 0.1774, 0.1492, 0.6182], ["Hf", 0.9126, 0.6141, 0.1181], ["Zr", 0.8149, 0.6587, 0.7687], ["N", 0.0881, 0.075, 0.2221], ["Hf", 0.2011, 0.374, 0.3893], ["Zr", 0.9786, 0.2182, 0.1418], ["N", 0.9987, 0.0828, 0.9835], ["Hf", 0.5616, 0.842, 0.7939], ["O", 0.6058, 0.3173, 0.2946], ["Hf", 0.2743, 0.8727, 0.5203], ["Hf", 0.4529, 0.3656, 0.9025], ["O", 0.8147, 0.4471, 0.1563], ["O", 0.8629, 0.1733, 0.2932], ["Hf", 0.2696, 0.697, 0.2721], ["N", 0.6457, 0.829, 0.4212], ["O", 0.8915, 0.0091, 0.7282], ["O", 0.2254, 0.8436, 0.155], ["O", 0.3511, 0.2275, 0.8052], ["O", 0.6685, 0.7514, 0.6555], ["O", 0.4515, 0.7739, 0.1566], ["Zr", 0.6384, 0.1066, 0.1055], ["O", 0.1503, 0.7522, 0.4091], ["O", 0.4572, 0.0217, 0.1291], ["O", 0.3466, 0.0019, 0.3576], ["Hf", 0.1939, 0.4458, 0.0951], ["Hf", 0.2657, 0.4222, 0.6721], ["Hf", 0.7875, 0.9127, 0.582], ["O", 0.9794, 0.5609, 0.7099], ["O", 0.1189, 0.9902, 0.5222], ["O", 0.3052, 0.2851, 0.5443], ["O", 0.2393, 0.0362, 0.0127], ["Zr", 0.279, 0.11, 0.1907]]}, "run_times": ["r²SCAN and HSE06 on the channel's crystal in our DFT code (4 atoms): 11 s on 16 vCPUs (Intel Xeon).", "melt, quench and vibrations of the glass with PET-MAD, 6 runs (96 atoms): 1,686 to 1,730 s each on 4 vCPUs (AMD EPYC).", "r²SCAN relaxation of the glass in our DFT code, 6 runs (96 atoms): 181 to 949 s each on 16 vCPUs (AMD EPYC, Intel Xeon).", "levels of the glass in our DFT code, once with HSE06 and twice with dielectric-dependent PBE0, 6 runs (96 atoms): 407 to 654 s each on 16 vCPUs (AMD EPYC, Intel Xeon).", "melt and quench of the insulator on the channel with PET-MAD, 10 runs (285 atoms): 857 to 1,638 s each on 16 vCPUs (AMD EPYC, Intel Xeon).", "r²SCAN relaxation of the stack in our DFT code, 10 runs (375 atoms): 457 to 1,540 s each on 16 vCPUs (Intel Xeon)."]}